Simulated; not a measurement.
{"formula": "InGeTe3", "space_group": "P-31m", "property": "lattice thermal conductivity", "of": {"temperature_K": 300}, "method": {"name": "the phonons' Boltzmann equation with three-phonon, four-phonon and isotope scattering, and wave-like tunnelling between branches, on forces from r²SCAN+rVV10", "program": "The DFT code, phono3py 4.13 and FourPhonon 1.3, with our own scripts for the force constants", "known_error": "In our test of r²SCAN+rVV10 near 300 K on 14 crystals of layers or chains, and none of molecules, it was typically a factor of 1.4 from the measured value, and mostly too high."}, "notes": ["The crystal is taken as perfectly ordered, and any mixing of its elements on one kind of site, as in a solid solution, would usually lower the conductivity, and greatly if their masses differ widely.", "The conductivity is a mean over directions, for the perfect lattice as it is at 0 K, whether or not that survives to this temperature.", "The force constants were fitted to the forces in 96 randomly displaced supercells, with Born charges found by perturbation theory with r²SCAN.", "Across weak bonds the value is the least sure: in three layered crystals, other random supercells moved it by 11 to 24%, and the ratio of the best direction to the worst by up to 37%.", "The strongest bonds set the cubic forces' share, which says little of a loosely held atom.", "The carriers' medians are weighted by the heat that each mode carries, and that of the free path needn't be the product of the other two. These medians follow whichever modes still carry the heat, so more scattering can raise them.", "The carriers' speed along a direction is only its part that way, and the figures that name no direction are of the mean.", "Branches are counted from the lowest at each wavevector.", "The phonons' mesh has 1,089 wavevectors, and a listed mode's share of the heat is that of all its equivalent wavevectors together. The modes nearest Γ also stand for the longer waves that the mesh misses, so their shares, and those of the lowest frequencies, depend on the mesh.", "Tunnelling between branches is in the conductivity, and is left out of the shares of the heat and of the medians.", "The grains' walls are taken to scatter every phonon. The values by axis within one grain have the bulk crystal's tunnelling.", "Wavevectors q are in the reciprocal axes of the conventional cell.", "The values leave out spin–orbit coupling.", "The remaining notes are on the crystal's structure and ground state.", "Without spin–orbit coupling, a narrow gap in r²SCAN+rVV10 of a compound of Sb, Te, Hg or Tl can be too wide as well as too narrow.", "With spin–orbit coupling a gap in r²SCAN+rVV10 is usually too narrow, so it needn't be nearer the real one than the gap without."], "structure": {"cell": {"a": 7.145, "c": 7.215}, "sites": [["In", "2c", "1/3", "2/3", 0], ["Ge", "2e", 0, 0, 0.1667], ["Te", "6k", 0.3468, 0, 0.2639]], "relaxed_in": "r²SCAN+rVV10", "starting_structure": "a calculated one, made by putting other elements into a structure from the Materials Project or the Crystallography Open Database and relaxing it with the learned potential PET-OMat"}, "values": {"conductivity_W_per_m_K": 1.7, "conductivity_by_axis_W_per_m_K": {"a": 2.2, "b": 2.2, "c": 0.75}, "isotopically_pure_conductivity_W_per_m_K": 1.8, "conductivity_in_100_nm_grains_W_per_m_K": 1.2, "conductivity_by_axis_within_one_100_nm_grain_W_per_m_K": {"a": 1.6, "b": 1.6, "c": 0.41}, "frequency_below_which_heat_is_carried_in_100_nm_grains_cm-1": {"50%": 34, "90%": 62}, "percent_of_heat_by_the_lowest_three_branches_in_100_nm_grains": 62, "lattice_thermal_diffusivity_mm2_per_s": 1.4, "isochoric_heat_capacity_MJ_per_m3_K": 1.26, "heat_carriers": {"median_free_path_nm": 35, "median_speed_km_per_s": 1.8, "median_lifetime_ps": 17, "percent_of_heat_capacity_that_carries_half_the_heat": 1.0}, "heat_carriers_along_the_best_direction": {"median_speed_km_per_s": 1.5, "median_lifetime_ps": 15, "percent_of_heat_capacity_that_carries_half_the_heat": 0.69}, "heat_carriers_along_the_worst_direction": {"median_speed_km_per_s": 1.1, "median_lifetime_ps": 48, "percent_of_heat_capacity_that_carries_half_the_heat": 0.12}, "frequency_below_which_heat_is_carried_cm-1": {"50%": 29, "90%": 57}, "percent_of_heat_by_frequency_cm-1": {"0 to 20": 35, "20 to 30": 16, "30 to 40": 18, "40 to 50": 15, "50 to 60": 9, "60 to 70": 3, "over 70": 5}, "percent_of_heat_by_branch": {"1": 19, "2": 22, "3": 29, "4": 12, "5": 4, "6": 5, "7 to 30": 8}, "modes_that_carry_the_most_heat": [{"branch": 3, "at": "q = (1/11, 0, 0)", "equivalent_wavevectors": 6, "frequency_cm-1": 18, "speed_km_per_s": 3.5, "lifetime_ps": 61, "percent_of_heat": 5.6}, {"branch": 3, "at": "q = (1/11, 0, 1/9)", "equivalent_wavevectors": 12, "frequency_cm-1": 19, "speed_km_per_s": 3.2, "lifetime_ps": 38, "percent_of_heat": 5.4}, {"branch": 1, "at": "q = (1/11, 0, 1/9)", "equivalent_wavevectors": 12, "frequency_cm-1": 11, "speed_km_per_s": 1.6, "lifetime_ps": 100, "percent_of_heat": 3.4}, {"branch": 2, "at": "q = (1/11, 0, 1/9)", "equivalent_wavevectors": 12, "frequency_cm-1": 12, "speed_km_per_s": 1.9, "lifetime_ps": 62, "percent_of_heat": 3.0}, {"branch": 2, "at": "q = (1/11, 0, 0)", "equivalent_wavevectors": 6, "frequency_cm-1": 10, "speed_km_per_s": 2.0, "lifetime_ps": 87, "percent_of_heat": 2.7}, {"branch": 3, "at": "q = (0, 0, 1/9)", "equivalent_wavevectors": 2, "frequency_cm-1": 11, "speed_km_per_s": 2.1, "lifetime_ps": 190, "percent_of_heat": 2.4}, {"branch": 3, "at": "q = (1/11, 1/11, 1/9)", "equivalent_wavevectors": 6, "frequency_cm-1": 30, "speed_km_per_s": 3.2, "lifetime_ps": 29, "percent_of_heat": 1.7}, {"branch": 3, "at": "q = (2/11, 0, 1/9)", "equivalent_wavevectors": 12, "frequency_cm-1": 35, "speed_km_per_s": 3.0, "lifetime_ps": 17, "percent_of_heat": 1.6}], "heat_capacity_weighted_anharmonic_linewidth_percent_of_frequency": 2.7, "cubic_forces_at_classical_thermal_displacements_percent_of_harmonic": 19, "four_phonon_percent_of_heat_carrying_phonons_scattering": 7, "tunnelling_percent_of_conductivity": 6}, "measured": ["Measured on InGeTe3 (R-3): thermal conductivity 0.78 W/(m K) (polycrystal, 295 K, laser flash with Dulong-Petit heat capacity).", "Measured on InGeTe3 (R-3): thermal conductivity 0.75 W/(m K) (polycrystal, 95% dense, 295 K, laser flash).", "Measured on InGeTe3 (R-3): thermal conductivity 1.083 W/(m K) (polycrystal, 300 K, less the electrons' part, total conductivity less the Wiedemann-Franz electronic part)."], "ground_state": {"method": "r²SCAN+rVV10", "program": "dft", "energy_above_hull_meV_per_atom": 0, "magnetic_order": "none"}, "notes_on_the_results": {"notes": ["The conductivity would be 8% higher without four-phonon scattering, and 1% lower in the relaxation-time approximation.", "Our own correction for the longest sound waves, which phono3py's mesh samples poorly, gives 10% of the conductivity.", "Tunnelling isn't calculated again for the mean values without four-phonon scattering, with one isotope of each element and in grains, but is held at 0.10 W/(m K).", "By the fitted force constants, the lowest optical mode at Γ is 36 cm⁻¹, with 57% of its kinetic energy on Te and 43% on In; and the lowest mode of the waves that double the cell, at A, is 18 cm⁻¹, moving the atoms mostly perpendicular to c, with 64% of its kinetic energy on Te, 24% on In and 12% on Ge. Under 40 cm⁻¹ the fit can be off by tens of cm⁻¹, and can hide a weak instability.", "A separate calculation of its harmonic spectrum, by frozen waves, found no imaginary mode at its own wavevectors."]}, "run_times": {"this_property": ["Drawing of randomly displaced supercells: 1 s on 4 vCPUs (AMD EPYC).", "r²SCAN+rVV10 single point, 100 runs: from 10 s (40 atoms, 6 k-points) to 31 s (50 atoms, 12 k-points) on 16 vCPUs (AMD EPYC), summing to 27 min.", "r²SCAN DFPT permittivity and Born charges with their ground state (10 atoms, 81 k-points, further k-points of its own for the field's response): 45 s on 16 vCPUs (AMD EPYC).", "phono3py and FourPhonon, phonon Boltzmann transport with three-phonon scattering and randomly sampled four-phonon processes, after a fit of force constants to given forces (10 atoms, 1,089 three-phonon q-points): 5.2 min on 16 vCPUs (AMD EPYC).", "Together these used 8.9 vCPU-hours."]}}